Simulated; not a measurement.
{"series": "water at one passivated site (at H183, a dangling bond on Si, backed by three C) in a stack of nitrided SiO₂ on the polar faces of 4H-SiC, by the passivant", "what_changes": "the passivant", "about": "These values are gathered from the members' own records, and the series may have further members that aren't given here. A pair of members is compared in the methods that have both. The methods disagree on it if two put it in opposite orders, each by more than any stated margin, and it's otherwise too close to tell if one is within that margin. Signs are counted likewise. A percentage is null where the mean size is within the margin. Agreement between methods doesn't show that they're right.", "quantities": [{"quantity": "the barrier from the start, in eV", "methods_and_checks": [{"for": ["F"], "about": "Plane-wave PAW DFT, with waves that fade out about a cutoff of 510 eV and end at 561, the one k-point (¼, ¼, ¼) and 0.01 eV of Gaussian smearing. A learned potential proposed each route, and r²SCAN and HSE06 each relaxed its ends and its elastic band, unless a member's note says otherwise. The other hybrids are single points on HSE06's path, and the other functionals on r²SCAN's. Each member has its own lowest route, so the partner atoms can differ, as well as what the series changes. A route has a start and an end. Each is this route's own local minimum, with the reactants or the products side by side, and their lowest form can lie well under it. A site alone was relaxed once from the clean stack's structure, with no search for lower forms. Against 10 measured activation energies of H₂'s reaction with dangling bonds and of the H's loss, with zero-point terms, HSE06 was 0.35 eV off on average (16% of their size). That missed our marks, but beat predicting no change between like cases. The others' mean misses were: HISS 0.36 eV (17%), r²SCAN 0.39 eV (18%). At the Si and Ge of a channel, its barriers counted from H₂ in the gas were on average 0.33 eV too low (21%), and its energies to free an H atom 0.48 eV too high (18%). Some of the measured barriers count from H₂ dissolved in the oxide, which could move that first error by 0.1 eV (6%) either way. Those are all in Si, SiGe, SiC or SiO₂, and no other material's, passivant's or step's energy was checked."}, {"for": ["H"], "about": "Plane-wave PAW DFT, with waves that fade out about a cutoff of 510 eV and end at 561, the one k-point (¼, ¼, ¼) and 0.01 eV of Gaussian smearing. A learned potential proposed each route, and r²SCAN and HSE06 each relaxed its ends and its elastic band, unless a member's note says otherwise. The other hybrids are single points on HSE06's path, and the other functionals on r²SCAN's. Each member has its own lowest route, so the partner atoms can differ, as well as what the series changes. A route has a start and an end. Each is this route's own local minimum, with the reactants or the products side by side, and their lowest form can lie well under it. Against 10 measured activation energies of H₂'s reaction with dangling bonds and of the H's loss, with zero-point terms, HSE06 was 0.35 eV off on average (16% of their size). That missed our marks, but beat predicting no change between like cases. The others' mean misses were: HISS 0.36 eV (17%), r²SCAN 0.39 eV (18%). At the Si and Ge of a channel, its barriers counted from H₂ in the gas were on average 0.33 eV too low (21%), and its energies to free an H atom 0.48 eV too high (18%). Some of the measured barriers count from H₂ dissolved in the oxide, which could move that first error by 0.1 eV (6%) either way. Those are all in Si, SiGe, SiC or SiO₂, and no other material's, passivant's or step's energy was checked."}], "members": [{"member": "F", "note": "In HSE06 and r²SCAN the program warned that an end may lie above its minimum, which would make the barrier from it too low. In HSE06 the path dips at least 0.15 eV under its start on that side of the top, so the barrier from that dip is higher. In r²SCAN the path dips at least 0.19 eV under its start on that side of the top, so the barrier from that dip is higher.", "HSE06": 1.19, "HISS": 1.26, "r²SCAN": 1.25, "r²SCAN+rVV10": 1.24, "RPBE": 1.24}, {"member": "H", "HSE06": 1.3, "HISS": 1.44, "r²SCAN": 1.38, "r²SCAN+rVV10": 1.37, "RPBE": 1.3}], "agreement": {"margin": 0.05, "all methods": {"on_each_member's_sign": {"agree": 2, "disagree": 0}, "on_each_pair's_order": {"agree": 1, "disagree": 0}}, "HISS against HSE06": {"on_each_member's_sign": {"agree": 2, "disagree": 0}, "on_each_pair's_order": {"agree": 1, "disagree": 0}, "mean_difference": 0.105, "mean_absolute_difference_as_percent_of_the_mean_size": 8.4, "mean_absolute_difference_in_changes_between_members_as_percent_of_their_mean_size": 63.6}, "r²SCAN against HSE06": {"on_each_member's_sign": {"agree": 2, "disagree": 0}, "on_each_pair's_order": {"agree": 1, "disagree": 0}, "mean_difference": 0.07, "mean_absolute_difference_as_percent_of_the_mean_size": 5.6, "mean_absolute_difference_in_changes_between_members_as_percent_of_their_mean_size": 18.2}, "r²SCAN+rVV10 against HSE06": {"on_each_member's_sign": {"agree": 2, "disagree": 0}, "on_each_pair's_order": {"agree": 1, "disagree": 0}, "mean_difference": 0.06, "mean_absolute_difference_as_percent_of_the_mean_size": 4.8, "mean_absolute_difference_in_changes_between_members_as_percent_of_their_mean_size": 18.2}, "RPBE against HSE06": {"on_each_member's_sign": {"agree": 2, "disagree": 0}, "on_each_pair's_order": {"agree": 1, "disagree": 0}, "mean_difference": 0.025, "mean_absolute_difference_as_percent_of_the_mean_size": 2.0, "mean_absolute_difference_in_changes_between_members_as_percent_of_their_mean_size": 45.5}}}, {"quantity": "the reverse barrier, in eV", "methods_and_checks": [{"for": ["F"], "about": "Plane-wave PAW DFT, with waves that fade out about a cutoff of 510 eV and end at 561, the one k-point (¼, ¼, ¼) and 0.01 eV of Gaussian smearing. A learned potential proposed each route, and r²SCAN and HSE06 each relaxed its ends and its elastic band, unless a member's note says otherwise. The other hybrids are single points on HSE06's path, and the other functionals on r²SCAN's. Each member has its own lowest route, so the partner atoms can differ, as well as what the series changes. A route has a start and an end. Each is this route's own local minimum, with the reactants or the products side by side, and their lowest form can lie well under it. A site alone was relaxed once from the clean stack's structure, with no search for lower forms. Against 10 measured activation energies of H₂'s reaction with dangling bonds and of the H's loss, with zero-point terms, HSE06 was 0.35 eV off on average (16% of their size). That missed our marks, but beat predicting no change between like cases. The others' mean misses were: HISS 0.36 eV (17%), r²SCAN 0.39 eV (18%). At the Si and Ge of a channel, its barriers counted from H₂ in the gas were on average 0.33 eV too low (21%), and its energies to free an H atom 0.48 eV too high (18%). Some of the measured barriers count from H₂ dissolved in the oxide, which could move that first error by 0.1 eV (6%) either way. Those are all in Si, SiGe, SiC or SiO₂, and no other material's, passivant's or step's energy was checked."}, {"for": ["H"], "about": "Plane-wave PAW DFT, with waves that fade out about a cutoff of 510 eV and end at 561, the one k-point (¼, ¼, ¼) and 0.01 eV of Gaussian smearing. A learned potential proposed each route, and r²SCAN and HSE06 each relaxed its ends and its elastic band, unless a member's note says otherwise. The other hybrids are single points on HSE06's path, and the other functionals on r²SCAN's. Each member has its own lowest route, so the partner atoms can differ, as well as what the series changes. A route has a start and an end. Each is this route's own local minimum, with the reactants or the products side by side, and their lowest form can lie well under it. Against 10 measured activation energies of H₂'s reaction with dangling bonds and of the H's loss, with zero-point terms, HSE06 was 0.35 eV off on average (16% of their size). That missed our marks, but beat predicting no change between like cases. The others' mean misses were: HISS 0.36 eV (17%), r²SCAN 0.39 eV (18%). At the Si and Ge of a channel, its barriers counted from H₂ in the gas were on average 0.33 eV too low (21%), and its energies to free an H atom 0.48 eV too high (18%). Some of the measured barriers count from H₂ dissolved in the oxide, which could move that first error by 0.1 eV (6%) either way. Those are all in Si, SiGe, SiC or SiO₂, and no other material's, passivant's or step's energy was checked."}], "members": [{"member": "F", "note": "In HSE06 and r²SCAN the program warned that an end may lie above its minimum, which would make the barrier from it too low. In HSE06 the path dips at least 0.15 eV under its start on that side of the top, so the barrier from that dip is higher. In r²SCAN the path dips at least 0.19 eV under its start on that side of the top, so the barrier from that dip is higher.", "HSE06": 1.55, "HISS": 1.58, "r²SCAN": 1.51, "r²SCAN+rVV10": 1.47, "RPBE": 1.78}, {"member": "H", "HSE06": 2.52, "HISS": 2.66, "r²SCAN": 2.64, "r²SCAN+rVV10": 2.62, "RPBE": 2.68}], "agreement": {"margin": 0.05, "all methods": {"on_each_member's_sign": {"agree": 2, "disagree": 0}, "on_each_pair's_order": {"agree": 1, "disagree": 0}}, "HISS against HSE06": {"on_each_member's_sign": {"agree": 2, "disagree": 0}, "on_each_pair's_order": {"agree": 1, "disagree": 0}, "mean_difference": 0.085, "mean_absolute_difference_as_percent_of_the_mean_size": 4.2, "mean_absolute_difference_in_changes_between_members_as_percent_of_their_mean_size": 11.3}, "r²SCAN against HSE06": {"on_each_member's_sign": {"agree": 2, "disagree": 0}, "on_each_pair's_order": {"agree": 1, "disagree": 0}, "mean_difference": 0.04, "mean_absolute_difference_as_percent_of_the_mean_size": 3.9, "mean_absolute_difference_in_changes_between_members_as_percent_of_their_mean_size": 16.5}, "r²SCAN+rVV10 against HSE06": {"on_each_member's_sign": {"agree": 2, "disagree": 0}, "on_each_pair's_order": {"agree": 1, "disagree": 0}, "mean_difference": 0.01, "mean_absolute_difference_as_percent_of_the_mean_size": 4.4, "mean_absolute_difference_in_changes_between_members_as_percent_of_their_mean_size": 18.6}, "RPBE against HSE06": {"on_each_member's_sign": {"agree": 2, "disagree": 0}, "on_each_pair's_order": {"agree": 1, "disagree": 0}, "mean_difference": 0.195, "mean_absolute_difference_as_percent_of_the_mean_size": 9.6, "mean_absolute_difference_in_changes_between_members_as_percent_of_their_mean_size": 7.2}}}, {"quantity": "the reaction energy, in eV", "methods_and_checks": [{"for": ["F"], "about": "Plane-wave PAW DFT, with waves that fade out about a cutoff of 510 eV and end at 561, the one k-point (¼, ¼, ¼) and 0.01 eV of Gaussian smearing. A learned potential proposed each route, and r²SCAN and HSE06 each relaxed its ends and its elastic band, unless a member's note says otherwise. The other hybrids are single points on HSE06's path, and the other functionals on r²SCAN's. Each member has its own lowest route, so the partner atoms can differ, as well as what the series changes. A route has a start and an end. Each is this route's own local minimum, with the reactants or the products side by side, and their lowest form can lie well under it. A site alone was relaxed once from the clean stack's structure, with no search for lower forms. Against 10 measured activation energies of H₂'s reaction with dangling bonds and of the H's loss, with zero-point terms, HSE06 was 0.35 eV off on average (16% of their size). That missed our marks, but beat predicting no change between like cases. The others' mean misses were: HISS 0.36 eV (17%), r²SCAN 0.39 eV (18%). At the Si and Ge of a channel, its barriers counted from H₂ in the gas were on average 0.33 eV too low (21%), and its energies to free an H atom 0.48 eV too high (18%). Some of the measured barriers count from H₂ dissolved in the oxide, which could move that first error by 0.1 eV (6%) either way. Those are all in Si, SiGe, SiC or SiO₂, and no other material's, passivant's or step's energy was checked."}, {"for": ["H"], "about": "Plane-wave PAW DFT, with waves that fade out about a cutoff of 510 eV and end at 561, the one k-point (¼, ¼, ¼) and 0.01 eV of Gaussian smearing. A learned potential proposed each route, and r²SCAN and HSE06 each relaxed its ends and its elastic band, unless a member's note says otherwise. The other hybrids are single points on HSE06's path, and the other functionals on r²SCAN's. Each member has its own lowest route, so the partner atoms can differ, as well as what the series changes. A route has a start and an end. Each is this route's own local minimum, with the reactants or the products side by side, and their lowest form can lie well under it. Against 10 measured activation energies of H₂'s reaction with dangling bonds and of the H's loss, with zero-point terms, HSE06 was 0.35 eV off on average (16% of their size). That missed our marks, but beat predicting no change between like cases. The others' mean misses were: HISS 0.36 eV (17%), r²SCAN 0.39 eV (18%). At the Si and Ge of a channel, its barriers counted from H₂ in the gas were on average 0.33 eV too low (21%), and its energies to free an H atom 0.48 eV too high (18%). Some of the measured barriers count from H₂ dissolved in the oxide, which could move that first error by 0.1 eV (6%) either way. Those are all in Si, SiGe, SiC or SiO₂, and no other material's, passivant's or step's energy was checked."}], "members": [{"member": "F", "note": "In HSE06 and r²SCAN the program warned that an end may lie above its minimum, which would make the barrier from it too low. In HSE06 the path dips at least 0.15 eV under its start on that side of the top, so the barrier from that dip is higher. In r²SCAN the path dips at least 0.19 eV under its start on that side of the top, so the barrier from that dip is higher.", "HSE06": -0.35, "HISS": -0.32, "r²SCAN": -0.27, "r²SCAN+rVV10": -0.24, "RPBE": -0.54}, {"member": "H", "HSE06": -1.22, "HISS": -1.22, "r²SCAN": -1.26, "r²SCAN+rVV10": -1.25, "RPBE": -1.39}], "agreement": {"margin": 0.05, "all methods": {"on_each_member's_sign": {"agree": 2, "disagree": 0}, "on_each_pair's_order": {"agree": 1, "disagree": 0}}, "HISS against HSE06": {"on_each_member's_sign": {"agree": 2, "disagree": 0}, "on_each_pair's_order": {"agree": 1, "disagree": 0}, "mean_difference": 0.015, "mean_absolute_difference_as_percent_of_the_mean_size": 1.9, "mean_absolute_difference_in_changes_between_members_as_percent_of_their_mean_size": 3.4}, "r²SCAN against HSE06": {"on_each_member's_sign": {"agree": 2, "disagree": 0}, "on_each_pair's_order": {"agree": 1, "disagree": 0}, "mean_difference": 0.02, "mean_absolute_difference_as_percent_of_the_mean_size": 7.6, "mean_absolute_difference_in_changes_between_members_as_percent_of_their_mean_size": 13.8}, "r²SCAN+rVV10 against HSE06": {"on_each_member's_sign": {"agree": 2, "disagree": 0}, "on_each_pair's_order": {"agree": 1, "disagree": 0}, "mean_difference": 0.04, "mean_absolute_difference_as_percent_of_the_mean_size": 8.9, "mean_absolute_difference_in_changes_between_members_as_percent_of_their_mean_size": 16.1}, "RPBE against HSE06": {"on_each_member's_sign": {"agree": 2, "disagree": 0}, "on_each_pair's_order": {"agree": 1, "disagree": 0}, "mean_difference": -0.18, "mean_absolute_difference_as_percent_of_the_mean_size": 22.9, "mean_absolute_difference_in_changes_between_members_as_percent_of_their_mean_size": 2.3}}}, {"quantity": "the top's height over the separated reactants, with the site neutral, any molecule in the gas and any carrier at the band edge of 4H-SiC, in eV", "methods_and_checks": [{"for": ["F"], "about": "Plane-wave PAW DFT, with waves that fade out about a cutoff of 510 eV and end at 561, the one k-point (¼, ¼, ¼) and 0.01 eV of Gaussian smearing. A learned potential proposed each route, and r²SCAN and HSE06 each relaxed its ends and its elastic band, unless a member's note says otherwise. The other hybrids are single points on HSE06's path, and the other functionals on r²SCAN's. Each member has its own lowest route, so the partner atoms can differ, as well as what the series changes. A route has a start and an end. Each is this route's own local minimum, with the reactants or the products side by side, and their lowest form can lie well under it. A site alone was relaxed once from the clean stack's structure, with no search for lower forms. Against 10 measured activation energies of H₂'s reaction with dangling bonds and of the H's loss, with zero-point terms, HSE06 was 0.35 eV off on average (16% of their size). That missed our marks, but beat predicting no change between like cases. The others' mean misses were: HISS 0.36 eV (17%), r²SCAN 0.39 eV (18%). At the Si and Ge of a channel, its barriers counted from H₂ in the gas were on average 0.33 eV too low (21%), and its energies to free an H atom 0.48 eV too high (18%). Some of the measured barriers count from H₂ dissolved in the oxide, which could move that first error by 0.1 eV (6%) either way. Those are all in Si, SiGe, SiC or SiO₂, and no other material's, passivant's or step's energy was checked."}, {"for": ["H"], "about": "Plane-wave PAW DFT, with waves that fade out about a cutoff of 510 eV and end at 561, the one k-point (¼, ¼, ¼) and 0.01 eV of Gaussian smearing. A learned potential proposed each route, and r²SCAN and HSE06 each relaxed its ends and its elastic band, unless a member's note says otherwise. The other hybrids are single points on HSE06's path, and the other functionals on r²SCAN's. Each member has its own lowest route, so the partner atoms can differ, as well as what the series changes. A route has a start and an end. Each is this route's own local minimum, with the reactants or the products side by side, and their lowest form can lie well under it. Against 10 measured activation energies of H₂'s reaction with dangling bonds and of the H's loss, with zero-point terms, HSE06 was 0.35 eV off on average (16% of their size). That missed our marks, but beat predicting no change between like cases. The others' mean misses were: HISS 0.36 eV (17%), r²SCAN 0.39 eV (18%). At the Si and Ge of a channel, its barriers counted from H₂ in the gas were on average 0.33 eV too low (21%), and its energies to free an H atom 0.48 eV too high (18%). Some of the measured barriers count from H₂ dissolved in the oxide, which could move that first error by 0.1 eV (6%) either way. Those are all in Si, SiGe, SiC or SiO₂, and no other material's, passivant's or step's energy was checked."}], "members": [{"member": "F", "note": "In HSE06 and r²SCAN the program warned that an end may lie above its minimum, which would make the barrier from it too low. In HSE06 the path dips at least 0.15 eV under its start on that side of the top, so the barrier from that dip is higher. In r²SCAN the path dips at least 0.19 eV under its start on that side of the top, so the barrier from that dip is higher.", "HSE06": 1.77, "HISS": 1.77, "r²SCAN": 1.54, "r²SCAN+rVV10": 1.28, "RPBE": 2.34}, {"member": "H", "HSE06": 1.81, "HISS": 1.88, "r²SCAN": 1.62, "r²SCAN+rVV10": 1.38, "RPBE": 2.29}], "agreement": {"margin": 0.05, "all methods": {"on_each_member's_sign": {"agree": 2, "disagree": 0}, "on_each_pair's_order": {"agree": 0, "disagree": 0, "too_close_to_tell": 1}}, "HISS against HSE06": {"on_each_member's_sign": {"agree": 2, "disagree": 0}, "on_each_pair's_order": {"agree": 0, "disagree": 0, "too_close_to_tell": 1}, "mean_difference": 0.035, "mean_absolute_difference_as_percent_of_the_mean_size": 2.0, "mean_absolute_difference_in_changes_between_members_as_percent_of_their_mean_size": null}, "r²SCAN against HSE06": {"on_each_member's_sign": {"agree": 2, "disagree": 0}, "on_each_pair's_order": {"agree": 0, "disagree": 0, "too_close_to_tell": 1}, "mean_difference": -0.21, "mean_absolute_difference_as_percent_of_the_mean_size": 11.7, "mean_absolute_difference_in_changes_between_members_as_percent_of_their_mean_size": null}, "r²SCAN+rVV10 against HSE06": {"on_each_member's_sign": {"agree": 2, "disagree": 0}, "on_each_pair's_order": {"agree": 0, "disagree": 0, "too_close_to_tell": 1}, "mean_difference": -0.46, "mean_absolute_difference_as_percent_of_the_mean_size": 25.7, "mean_absolute_difference_in_changes_between_members_as_percent_of_their_mean_size": null}, "RPBE against HSE06": {"on_each_member's_sign": {"agree": 2, "disagree": 0}, "on_each_pair's_order": {"agree": 0, "disagree": 0, "too_close_to_tell": 1}, "mean_difference": 0.525, "mean_absolute_difference_as_percent_of_the_mean_size": 29.3, "mean_absolute_difference_in_changes_between_members_as_percent_of_their_mean_size": null}}}]}